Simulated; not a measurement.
{"formula": "VN", "space_group": "Fm-3m", "property": "relaxed structure and ground state", "method": {"name": "PBE", "program": "VASP 6.6.1", "in_general": "The crystal is relaxed with density functional theory in VASP, a plane-wave PAW code, using PBE, a GGA functional, with spin. DFT starts from a learned potential's guess (PET-MAD or PET-OMat) where that lies near the starting structure, and from the starting structure too where the guess goes far. A few collinear magnetic orders are tried wherever a moment survives, and the relaxation keeps the starting symmetry unless such an order lowers it. All this is at 0 K, for perfectly ordered crystals, without zero-point energy, spin–orbit coupling, a Hubbard U or long-range dispersion forces. VASP gives the energies, forces and stresses, and our own optimiser moves the atoms and the cell, with the stress corrected for the finite cutoff."}, "notes": ["This is the lowest state found from five collinear starts."], "values": {"volume_Å3_per_atom": 8.72, "density_g_per_cm3": 6.19, "formation_energy_eV_per_atom": -0.974, "band_gap_eV": 0.0, "magnetic_order": "none"}, "structure": {"cell": {"a": 4.116}, "sites": [["V", "4a", 0, 0, 0], ["N", "4b", 0.5, 0.5, 0.5]], "relaxed_in": "PBE", "starting_structure": "a measured one from the Crystallography Open Database", "before_relaxation": {"space_group": "Fm-3m", "cell": {"a": 4.133}, "sites": [["V", "4a", 0, 0, 0], ["N", "4b", 0.5, 0.5, 0.5]]}}, "measured": ["Measured at an unlisted temperature: a = 4.133 Å (Sharygin et al., Minerals, 2020; COD 1557477). The relaxed volume is 1.2% smaller."], "notes_on_the_results": {"notes": ["Relaxed VN: space group Fm-3m, 2 atoms in the primitive cell, 8.72 Å³ per atom, 6.19 g/cm³", "Neighbours: V has 6 N at 2.06 Å and 12 V at 2.91 Å [VN₆ octahedron]. N has 6 V at 2.06 Å.", "Formation energy: −0.974 eV per atom, from bcc V (space group Im-3m) and N₂ molecules.", "Magnetism: no moments.", "Band gap (PBE): none, so it is a metal. The density of states at the Fermi level, averaged over about 0.1 eV, is 0.86 per eV per atom."]}, "run_times": {"this_calculation": ["VASP, PBE single point, 8 runs (light settings): from 6 s (2 atoms, 14×14×14 k-mesh) to 1.7 min (8 atoms, 864 k-points, spin-polarised) on 16 vCPUs, summing to 3.5 min.", "The learned potential PET-OMat, finite-difference Hessian to precondition DFT's relaxation, 4 runs: from 8 s (4 atoms) to 11 s (2 atoms) on 4 vCPUs (AMD EPYC), summing to 39 s.", "VASP, PBE relaxation, 4 runs (2 steps): from 16 s (2 atoms, 14×14×14 k-mesh) to 57 s (4 atoms, 490 k-points, spin-polarised) on 16 vCPUs (AMD EPYC), summing to 2.3 min.", "VASP, PBE single point with band energies (2 atoms, 14×14×14 k-mesh, bands at 199 k-points): 17 s on 16 vCPUs (AMD EPYC).", "Together these used 1.7 vCPU-hours."]}}